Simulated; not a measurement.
{"material": "amorphous SiO₂/largely crystalline HfO₂ with an oxide layer of 50% Ba and 50% Th", "family": "dipole layers between amorphous silica and largely crystalline hafnia", "design": {"dopant": "Ba", "codopant": "Th", "share": 50}, "added_cations_1e14_per_cm2": {"Ba": 3.63, "Th": 3.63}, "method": "Learned potentials made this structure. NEP89 quenched the two films, and PET-MAD relaxed them, and then, with every mass set to 25 u, melted the middle of the stack at 5000 K, held it at 3200 K for 4.5 ps, cooled it to 1400 K in 9 ps and then to 100 K, and relaxed it. r²SCAN at 500 eV (PAW, Γ point, dipole correction) then relaxed it for up to 12 steps, towards 0.12 eV/Å. Atoms tagged 0 stayed where the potentials put them, and those tagged 2 moved as one body. The undoped stacks' and crystalline oxides' values were calculated beforehand in the DFT code, with the same PAW files. A threshold shift is the vacuum step of a blank, which is the same stack with a layer of HfO₂, less this stack's.", "check_against_measurements": "This method missed its check: for six elements, differences between mean shifts were 0.32 V off, where 0.25 was allowed and predicting no change gives 0.44. That supports a large change's direction, and not its size. The other quantities are unchecked. No measured shift was compared for Ba. No measured shift was compared for Th.", "limits": "There is no silicon channel, gate metal or fixed charge, and the layer was put at the interface by hand. The potentials have no explicit long-range electrostatics. PET-MAD's energies favour large dipoles more than r²SCAN's do, so it probably exaggerates differences between layers. The slab's free faces can set its gap. The melt's height is fixed by an assumed volume for each oxide, which the added thickness mostly repeats.", "note": "This is one small glass. Its step scatters from glass to glass by 0.6 to 1.2 V, depending on the layer, so only the mean of many is a prediction. A state's shares are as the DFT code divides it among the atoms, and another division would give other shares.", "zero_of_the_shifts": "The blank only adds HfO₂ to HfO₂, which should shift nothing, yet its vacuum step lies 0.26 ± 0.05 V from that of the stack with no layer, for an unknown cause. So the zero of these shifts is unsure by about that much, and those from the blank were mostly more negative than the measured ones.", "threshold_shift_of_all_cells_V": {"mean": -1.018, "standard_error": 0.074, "cells": 128, "mean_from_the_stack_with_no_layer": -0.753}, "r2SCAN": {"vacuum_step_hafnia_less_silica_eV": -0.475, "slab_gap_eV": 3.964, "highest_filled_state_shares": {"O": 0.95, "Si": 0.0, "Hf": 0.02, "Ba": 0.01, "Th": 0.02}, "lowest_empty_state_shares": {"O": 0.53, "Si": 0.03, "Hf": 0.11, "Ba": 0.1, "Th": 0.23}, "threshold_shift_V": -0.921, "largest_force_left_eV_per_angstrom": 0.089, "dopants": {"Ba": {"effective_coordination_number": 6.54, "oxygen_bond_angstrom": 2.752, "share_of_its_oxygens_on_Si": 0.31, "share_of_its_oxygens_on_Hf": 0.69}, "Th": {"effective_coordination_number": 5.46, "oxygen_bond_angstrom": 2.326, "share_of_its_oxygens_on_Si": 0.3, "share_of_its_oxygens_on_Hf": 0.7}}, "Si_O_Si_bridges": 43, "oxygens_on_one_Si": 10, "O_O_bonds": 0}, "structure_from_the_learned_potentials": {"cell_angstrom": [10.5, 10.5, 30.0], "elements": "O O Si O Si O O O O O Si Si O O O O O O O Si O O Si O O O O O Si O O O O Si O Si O Si O O Si O O O Si O O O Si O Si Si Si Si Si O O O O O O O O O Si Si Si Si O Si O Si O O O Hf O O O O O O O Hf Hf O O O O O Hf Hf O O O O O O Hf Hf O O Hf O Hf O O Hf Hf O Hf Hf O O Hf O Hf O O Hf O O O O O O Hf O Hf O O Hf O O O Hf O Hf Hf O O Hf Hf O Ba O O Th O O Th Th Th Ba O Ba Ba O O O O O O O", "tags": "11101100100001111100010011001010101110101001101101000000001100000111111121221212111222211121221111211111122112211222122221212222112211121122211211111111111111111111", "positions_angstrom": [[2.198, 4.058, 12.456], [0.025, 3.966, 9.766], [2.33, 0.42, 9.647], [2.556, 7.418, 8.868], [0.435, 2.53, 10.491], [6.752, 6.242, 11.698], [2.048, 0.667, 8.041], [3.734, 3.728, 6.107], [1.45, 9.597, 10.011], [0.396, 8.59, 7.823], [4.088, 7.032, 8.517], [5.14, 9.681, 6.988], [4.251, 5.845, 7.43], [4.549, 10.074, 14.681], [5.337, 0.479, 12.315], [3.501, 1.815, 13.868], [0.193, 7.327, 10.075], [1.778, 6.467, 11.911], [7.866, 5.01, 7.718], [4.957, 4.532, 6.792], [5.914, 10.472, 8.19], [8.275, 10.399, 9.424], [1.022, 4.642, 8.681], [4.654, 8.32, 7.728], [7.959, 2.01, 11.053], [6.206, 9.249, 10.411], [7.579, 8.41, 8.019], [7.849, 2.363, 8.458], [8.703, 2.586, 12.381], [9.134, 9.117, 5.946], [10.315, 2.684, 11.994], [1.551, 3.405, 7.769], [6.719, 4.422, 10.026], [1.189, 8.236, 9.171], [0.039, 8.339, 12.576], [0.226, 7.014, 11.66], [4.522, 8.572, 12.239], [7.139, 3.821, 8.538], [4.306, 5.129, 11.426], [9.204, 5.132, 5.575], [2.647, 5.124, 11.354], [6.347, 9.361, 5.913], [3.873, 10.435, 6.315], [2.253, 5.003, 9.756], [4.894, 9.806, 11.249], [7.524, 7.031, 5.832], [7.556, 6.321, 13.973], [1.902, 1.809, 10.439], [2.306, 0.413, 6.457], [3.808, 10.472, 10.201], [7.704, 5.474, 6.17], [7.001, 9.549, 9.013], [0.225, 5.644, 5.963], [2.143, 3.384, 6.227], [7.676, 8.526, 6.393], [5.615, 3.677, 8.008], [6.231, 4.824, 5.763], [2.024, 1.841, 5.724], [5.145, 6.693, 9.671], [10.097, 1.487, 9.604], [0.423, 7.21, 5.507], [0.58, 5.734, 7.556], [1.295, 9.807, 5.791], [1.266, 4.502, 5.398], [0.193, 8.676, 6.232], [5.706, 5.551, 10.662], [8.024, 5.654, 12.593], [8.503, 1.453, 9.636], [8.022, 4.031, 12.745], [9.944, 8.546, 14.12], [10.026, 7.058, 14.75], [4.862, 0.953, 13.832], [9.24, 6.875, 22.767], [9.733, 4.532, 18.2], [7.491, 9.628, 24.541], [5.743, 8.339, 24.161], [10.006, 1.27, 18.576], [2.245, 4.355, 22.577], [7.642, 0.48, 21.004], [3.994, 1.945, 24.6], [2.424, 4.589, 18.583], [3.807, 5.458, 20.875], [2.547, 2.408, 19.898], [9.247, 3.096, 24.165], [0.492, 0.511, 23.067], [5.748, 4.347, 22.58], [0.496, 1.945, 24.594], [8.637, 1.615, 13.615], [0.441, 5.706, 20.802], [6.633, 9.726, 16.081], [9.241, 8.34, 24.16], [9.333, 1.53, 20.39], [3.988, 9.629, 24.535], [7.492, 7.187, 24.588], [9.699, 0.936, 16.029], [4.935, 1.881, 17.029], [7.139, 8.349, 20.028], [7.565, 5.562, 20.839], [7.492, 5.756, 23.061], [3.189, 2.831, 17.804], [8.011, 6.249, 16.789], [1.474, 2.311, 16.764], [6.013, 9.897, 20.334], [1.554, 9.22, 19.24], [4.449, 10.262, 16.92], [3.99, 7.189, 24.587], [3.992, 4.384, 24.533], [9.257, 4.619, 20.174], [7.885, 0.753, 15.228], [0.488, 9.63, 24.532], [3.991, 5.758, 23.061], [5.648, 5.06, 20.18], [3.397, 3.965, 15.947], [7.496, 1.943, 24.602], [3.993, 0.511, 23.073], [0.494, 4.386, 24.528], [2.348, 0.356, 20.074], [5.746, 9.598, 22.582], [2.243, 6.877, 22.763], [5.747, 3.093, 24.168], [2.245, 1.625, 22.779], [2.867, 9.132, 16.549], [5.742, 6.871, 22.771], [0.722, 7.224, 17.243], [2.24, 9.601, 22.577], [9.245, 4.35, 22.578], [2.245, 3.097, 24.163], [5.746, 1.622, 22.786], [1.978, 4.22, 20.461], [0.451, 0.447, 20.98], [9.243, 1.626, 22.781], [7.494, 0.508, 23.074], [7.972, 3.006, 19.707], [5.168, 3.464, 19.089], [8.48, 9.294, 14.192], [2.241, 8.341, 24.156], [9.13, 8.872, 17.938], [6.575, 2.279, 18.242], [0.492, 5.76, 23.055], [7.497, 4.384, 24.536], [9.236, 9.6, 22.581], [9.97, 2.683, 17.066], [9.933, 5.982, 16.46], [0.493, 7.19, 24.583], [6.052, 4.555, 15.399], [3.026, 0.708, 18.157], [7.802, 2.531, 16.657], [7.062, 7.995, 17.788], [4.132, 0.149, 20.902], [10.434, 4.152, 15.595], [6.261, 8.29, 13.949], [0.602, 9.682, 17.164], [1.951, 3.216, 14.534], [9.854, 8.322, 20.444], [0.57, 9.417, 14.868], [2.682, 8.107, 14.155], [3.086, 7.116, 18.383], [5.108, 7.13, 15.183], [4.977, 9.076, 18.466], [6.143, 1.682, 14.5], [6.617, 0.454, 18.712], [9.479, 6.029, 11.976], [0.062, 3.157, 20.612], [5.658, 6.21, 18.651]]}, "structure_after_r2SCAN": {"cell_angstrom": [10.5, 10.5, 30.0], "elements": "O O Si O Si O O O O O Si Si O O O O O O O Si O O Si O O O O O Si O O O O Si O Si O Si O O Si O O O Si O O O Si O Si Si Si Si Si O O O O O O O O O Si Si Si Si O Si O Si O O O Hf O O O O O O O Hf Hf O O O O O Hf Hf O O O O O O Hf Hf O O Hf O Hf O O Hf Hf O Hf Hf O O Hf O Hf O O Hf O O O O O O Hf O Hf O O Hf O O O Hf O Hf Hf O O Hf Hf O Ba O O Th O O Th Th Th Ba O Ba Ba O O O O O O O", "tags": "11101100100001111100010011001010101110101001101101000000001100000111111121221212111222211121221111211111122112211222122221212222112211121122211211111111111111111111", "positions_angstrom": [[2.248, 3.953, 12.362], [0.046, 3.969, 9.776], [2.341, 0.397, 9.644], [2.556, 7.418, 8.868], [0.464, 2.52, 10.478], [6.771, 6.2, 11.723], [2.048, 0.667, 8.041], [3.734, 3.728, 6.107], [1.435, 9.592, 10.011], [0.396, 8.59, 7.823], [4.088, 7.032, 8.517], [5.14, 9.681, 6.988], [4.251, 5.845, 7.43], [4.658, 9.932, 14.594], [5.443, 0.356, 12.246], [3.637, 1.675, 13.757], [0.209, 7.27, 10.023], [1.786, 6.379, 11.867], [7.866, 5.01, 7.718], [4.957, 4.532, 6.792], [5.914, 10.472, 8.19], [8.269, 10.405, 9.423], [1.022, 4.642, 8.681], [4.654, 8.32, 7.728], [7.99, 1.994, 11.054], [6.212, 9.163, 10.368], [7.579, 8.41, 8.019], [7.849, 2.363, 8.458], [8.757, 2.532, 12.382], [9.134, 9.117, 5.946], [10.353, 2.664, 11.976], [1.551, 3.405, 7.769], [6.74, 4.418, 10.025], [1.189, 8.236, 9.171], [0.038, 8.255, 12.481], [0.242, 6.923, 11.599], [4.519, 8.467, 12.163], [7.139, 3.821, 8.538], [4.33, 5.11, 11.41], [9.204, 5.132, 5.575], [2.676, 5.064, 11.308], [6.347, 9.361, 5.913], [3.873, 10.435, 6.315], [2.297, 4.979, 9.706], [4.902, 9.711, 11.209], [7.524, 7.031, 5.832], [7.687, 6.281, 13.948], [1.924, 1.786, 10.423], [2.306, 0.413, 6.457], [3.815, 10.416, 10.181], [7.704, 5.474, 6.17], [7.001, 9.549, 9.013], [0.225, 5.644, 5.963], [2.143, 3.384, 6.227], [7.676, 8.526, 6.393], [5.615, 3.677, 8.008], [6.231, 4.824, 5.763], [2.024, 1.841, 5.724], [5.164, 6.673, 9.653], [10.113, 1.502, 9.571], [0.423, 7.21, 5.507], [0.58, 5.734, 7.556], [1.295, 9.807, 5.791], [1.266, 4.502, 5.398], [0.193, 8.676, 6.232], [5.725, 5.543, 10.659], [8.074, 5.578, 12.57], [8.519, 1.455, 9.63], [8.055, 3.962, 12.774], [10.062, 8.41, 14.058], [10.174, 6.902, 14.641], [4.994, 0.819, 13.77], [9.529, 6.609, 22.638], [9.984, 4.332, 18.086], [7.78, 9.361, 24.411], [6.032, 8.072, 24.031], [10.326, 1.051, 18.453], [2.534, 4.089, 22.448], [7.93, 0.22, 20.882], [4.283, 1.679, 24.47], [2.664, 4.353, 18.467], [4.091, 5.23, 20.746], [2.836, 2.164, 19.779], [9.536, 2.83, 24.036], [0.781, 0.245, 22.937], [6.037, 4.08, 22.451], [0.785, 1.679, 24.464], [8.755, 1.52, 13.581], [0.723, 5.453, 20.678], [6.76, 9.552, 15.978], [9.53, 8.073, 24.03], [9.619, 1.279, 20.266], [4.277, 9.363, 24.405], [7.781, 6.921, 24.458], [9.884, 0.764, 15.923], [5.144, 1.614, 17.002], [7.364, 8.093, 19.895], [7.854, 5.323, 20.708], [7.781, 5.49, 22.931], [3.391, 2.601, 17.677], [8.23, 6.034, 16.716], [1.68, 2.121, 16.611], [6.277, 9.662, 20.223], [1.794, 8.956, 19.142], [4.63, 10.037, 16.811], [4.278, 6.923, 24.457], [4.281, 4.118, 24.403], [9.538, 4.366, 20.063], [8.046, 0.602, 15.175], [0.777, 9.364, 24.402], [4.28, 5.492, 22.931], [5.926, 4.883, 20.029], [3.617, 3.76, 15.863], [7.785, 1.677, 24.472], [4.282, 0.245, 22.943], [0.783, 4.12, 24.399], [2.604, 0.11, 19.951], [6.035, 9.331, 22.453], [2.532, 6.611, 22.633], [6.036, 2.827, 24.038], [2.534, 1.359, 22.649], [3.061, 8.889, 16.448], [6.031, 6.605, 22.641], [0.999, 6.988, 17.06], [2.529, 9.335, 22.447], [9.534, 4.084, 22.448], [2.534, 2.831, 24.034], [6.034, 1.356, 22.656], [2.261, 3.972, 20.345], [0.728, 0.194, 20.856], [9.532, 1.359, 22.652], [7.783, 0.242, 22.944], [8.266, 2.746, 19.584], [5.453, 3.278, 18.979], [8.603, 9.165, 14.151], [2.53, 8.075, 24.027], [9.378, 8.641, 17.802], [6.813, 2.037, 18.179], [0.78, 5.494, 22.926], [7.786, 4.117, 24.406], [9.525, 9.334, 22.451], [10.178, 2.481, 16.969], [10.149, 5.786, 16.352], [0.782, 6.924, 24.453], [6.256, 4.49, 15.486], [3.133, 0.465, 17.992], [7.998, 2.345, 16.586], [7.283, 7.828, 17.654], [4.399, -0.085, 20.768], [10.623, 3.967, 15.483], [6.365, 8.192, 13.862], [0.842, 9.499, 17.075], [2.106, 3.062, 14.462], [10.082, 8.049, 20.31], [0.728, 9.257, 14.772], [2.794, 7.879, 14.119], [3.309, 6.885, 18.265], [5.289, 7.034, 15.177], [5.203, 8.892, 18.373], [6.286, 1.502, 14.443], [6.951, 0.203, 18.602], [9.496, 5.924, 11.875], [0.348, 2.901, 20.487], [5.907, 5.997, 18.471]]}, "run_times": ["melt and quench of 2 cells with the learned potential PET-MAD, 64 runs (164 atoms): 2,105 to 6,146 s each on 4 vCPUs (AMD EPYC, Intel Xeon).", "r²SCAN relaxation, 128 runs (164 atoms): 163 to 2,644 s each on 16 vCPUs (AMD EPYC, Intel Xeon).", "HSE06 single point, 4 runs (164 atoms): 470 to 730 s each on 16 vCPUs (AMD EPYC, Intel Xeon)."]}